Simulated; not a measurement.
{"formula": "LaFe4Sb12", "space_group": "Im-3", "property": "electric field gradients and quadrupole couplings", "method": {"name": "r²SCAN", "program": "dft", "known_error": "In our tests on 74 crystals, none a known magnet or with a U, 83 quadrupole couplings lay typically 10% from the measured ones, but small ones can be far off, and in four salts with nearly degenerate d orbitals Fe's Mössbauer splittings were mostly 1.6 to 3 times too large."}, "notes": ["The gradients are for atoms at rest. Vzz is the tensor's principal value of largest size. A coupling is the size of eQVzz/h, for the isotope's tabulated quadrupole moment Q (Stone, IAEA, INDC(NDS)-0833, 2021).", "Spin–orbit coupling is left out, which can move the gradients at and beside Sb. In our tests it moved some heavy elements' by next to nothing, and Bi's in Bi₂Se₃ by over half.", "The gradients are those of the magnetic state, whose order, uneven filling of the orbitals or slight distortion can give a site a gradient or an asymmetry that the structure's symmetry forbids. Where it makes a site's atoms differ, the largest is given. An NQR line leaves out the hyperfine field of that order, which would split it.", "The remaining notes are on the crystal's structure and ground state.", "r²SCAN puts the magnetic metals Cr, Fe and Co too low in energy beside many of their compounds, so one that has been made can seem unstable, most of all where that element is among its competing phases.", "r²SCAN can give a metal moments that are too large, or that the real one lacks, and can choose the wrong order."], "caution": "Some of these results are doubtful; see the notes after them.", "values": {"sites": {"La": {"Vzz_1e21_V_per_m2": 0.0}, "Fe": {"Vzz_1e21_V_per_m2": 4.01, "asymmetry": 0.0}, "Sb": {"Vzz_1e21_V_per_m2": -17.9, "asymmetry": 0.39, "Vzz_axis": "along ⟨100⟩", "isotope": "121Sb", "quadrupole_coupling_size_MHz": 235, "highest_NQR_line_MHz": 68.5}}}, "structure": {"cell": {"a": 9.173}, "sites": [["La", "2a", 0, 0, 0], ["Fe", "8c", 0.25, 0.25, 0.25], ["Sb", "24g", 0, 0.1614, 0.3364]], "relaxed_in": "r²SCAN", "starting_structure": "a calculated one from the Materials Project"}, "ground_state": {"method": "r²SCAN", "program": "dft", "energy_above_hull_meV_per_atom": 46, "magnetic_order": "antiferromagnetic"}, "notes_on_the_results": {"notes": ["By Löwdin's projections, Sb's p orbital along the axis of Vzz holds 1.22 electrons, and the two across it 1.06 each on average. These counts move charge from anions to cations, so they compare only between sites with like neighbours, and to about 0.03 electron. In our tests an imbalance of under 0.2 electron followed the gradient poorly.", "At Fe, a coarser mesh of k-points may change the gradient by up to a quarter, or by 0.04 × 10²¹ V/m² where it is small."]}, "run_times": {"this_property": ["r²SCAN single point with electric field gradients, 2 runs (34 atoms, spin-polarised): 39 s (5×5×5 k-mesh) and 58 s (128 k-points) on 16 vCPUs (AMD EPYC).", "r²SCAN single point (34 atoms, 128 k-points, spin-polarised): 66 s on 16 vCPUs (AMD EPYC).", "Together these used 43 vCPU-minutes."]}}